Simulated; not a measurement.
{"material": "amorphous Si₈₁B₁₉ oxynitride with 7% N", "family": "silicate glasses and oxynitrides", "design": {"base": "Si", "second": "B", "second_percent": 19, "third": null, "third_percent": 0, "fourth": null, "fourth_percent": 0, "nitrogen": 7}, "nominal_atomic_percent": {"B": 6.69, "N": 4.54, "O": 60.26, "Si": 28.52}, "method": "One cell of this glass, which learned potentials quenched from the melt and DFT then relaxed. One cell's values scatter about the glass's. Springs kept the hot anions from pairing. So fast a quench leaves more disorder than a real glass has, and the composition may really crystallise or unmix. VASP then calculated the cells in r²SCAN+rVV10 at one k-point, without spin. A cell counts as relaxed if no force is over 0.15 eV/Å. A learned potential proposes how the ions follow a strain or a field, and directions in which it slides are pinned. That can leave one cell's modulus a fifth too high. The moduli are Voigt's averages, an upper bound. Neighbours are counted within 1.32 times the cation's usual distance to its three nearest anions, and their means are over the cations. The mean bond length averages each kind of bond's median. The formation energy is from the elements' crystals and molecules, whose runs had their own cutoff and k-meshes, with no correction. The electrons' responses are plain r²SCAN's. The spectrum is of independent electrons on a finer mesh, with the empty bands raised by HSE06's shift. Tauc's line is fitted where α is 30,000 to 200,000 per cm, and no gap is given where it ends well below the cells' lowest transitions. The index is at 633 nm, from ε∞ in a finite field, with that spectrum's dispersion.", "check_against_measurements": {"summary": "Against measurements on dense films and bulk glasses of oxides and oxynitrides, this method's mean error, and its root-mean-square error in a change, were: density 1% low and 5% (45 cases); Young's modulus 18% low and 21% (29 cases); index 1% high and 3% (34 cases); dielectric constant κ 3% low and 37% (76 cases); Tauc gap 13% low and 23% (31 cases, and 1 with no value). Over amorphous materials of all sorts, they were 1% high and 2% for 50 bond lengths, and 1% high and 13% for 53 coordination numbers. No formation energy or thermal conductivity was compared.", "properties": {"density": {"bar": "met", "least_change_taken_as_resolved": "12%"}, "Young's modulus": {"bar": "missed, with an error in a change of 21% (23% among films), against a bar of 11% and 64% for predicting no change", "least_change_taken_as_resolved": "26%"}, "refractive index": {"bar": "missed, with an error in a change of 4.1% among films, against a bar of 3.5% and 19% for predicting no change", "least_change_taken_as_resolved": "7%"}, "dielectric constant κ": {"bar": "missed, with an error in a change of 37% (45% among films), against a bar of 15% and 90% for predicting no change", "least_change_taken_as_resolved": "57%"}, "Tauc gap": {"bar": "missed, with an error in a change of 23%, against a bar of 9% and 39% for predicting no change", "least_change_taken_as_resolved": "26%"}, "mean bond length": {"bar": "missed, with an error in a change of 2.7% among films, against a bar of 2% and 22% for predicting no change", "least_change_taken_as_resolved": "4%"}, "mean coordination number": {"bar": "missed, with an error in a change of 13% (15% among films), against a bar of 10% and 69% for predicting no change", "least_change_taken_as_resolved": "17%"}}}, "caution": "Some of these results are doubtful; see the notes after them.", "atoms_in_the_cell": {"B": 7, "N": 5, "O": 61, "Si": 29}, "density_g_per_cm3": 2.19, "youngs_modulus_gpa": 58.414, "mean_coordination": 3.75, "mean_bond_length_angstrom": 1.594, "formation_energy_ev_per_atom": -2.68, "bulk_modulus_gpa": 41.778, "shear_modulus_gpa": 23.052, "failures": [], "structure_from_the_learned_potential": {"cubic_cell_side_angstrom": 11.366, "positions_angstrom": {"B": [[6.434, 0.579, 11.109], [6.243, 2.788, 4.22], [4.371, 1.391, 11.121], [6.648, 0.97, 8.62], [3.505, 4.725, 3.248], [0.042, 8.751, 9.403], [3.803, 9.805, 6.435]], "N": [[4.485, 5.54, 3.417], [6.732, 5.999, 1.547], [7.883, 4.175, 6.498], [6.788, 4.05, 3.686], [0.603, 1.059, 10.607]], "O": [[6.895, 9.324, 6.095], [9.927, 11.218, 0.874], [1.516, 10.879, 3.854], [7.273, 8.802, 8.589], [6.331, 2.201, 8.136], [6.7, 8.12, 3.816], [0.337, 10.081, 9.359], [3.981, 11.025, 6.886], [9.041, 1.547, 6.393], [2.032, 1.082, 5.875], [9.021, 10.409, 7.321], [8.532, 0.384, 3.019], [11.363, 3.926, 2.671], [5.073, 0.226, 11.171], [6.703, 6.619, 5.959], [6.173, 10.612, 2.969], [9.53, 3.405, 4.455], [1.458, 5.948, 1.919], [7.262, 6.117, 8.39], [5.183, 3.915, 1.356], [4.99, 7.294, 8.949], [10.873, 7.404, 1.183], [2.662, 6.182, 9.589], [6.612, 11.274, 7.772], [10.834, 0.823, 8.147], [8.774, 4.287, 1.924], [5.404, 4.538, 7.191], [0.198, 1.805, 4.255], [8.282, 9.35, 2.029], [10.617, 9.983, 3.067], [5.714, 2.546, 5.441], [3.092, 1.492, 0.18], [4.913, 4.897, 10.123], [7.081, 0.774, 0.932], [4.395, 6.944, 0.14], [0.144, 5.945, 10.299], [0.749, 1.492, 1.582], [8.934, 8.025, 5.237], [10.454, 6.144, 6.175], [3.902, 2.281, 7.29], [10.364, 8.272, 10.18], [8.818, 5.844, 4.012], [0.988, 5.353, 7.779], [1.012, 10.37, 1.173], [5.815, 8.61, 1.429], [10.497, 3.601, 7.061], [6.237, 1.755, 3.328], [2.554, 3.875, 2.969], [11.03, 11.164, 5.778], [2.111, 0.619, 8.45], [9.098, 6.006, 11.287], [7.072, 0.77, 9.926], [5.061, 2.458, 10.628], [7.24, 4.079, 11.092], [0.842, 7.882, 8.704], [3.61, 8.679, 6.02], [1.456, 8.439, 2.744], [0.653, 4.297, 5.199], [6.883, 7.403, 10.7], [11.091, 6.956, 3.801], [1.572, 3.665, 0.472]], "Si": [[7.283, 7.965, 5.304], [4.192, 6.337, 10.001], [1.596, 2.042, 0.279], [0.654, 0.286, 9.1], [0.52, 7.171, 2.416], [11.212, 3.34, 4.156], [5.394, 2.926, 7.003], [10.427, 6.893, 11.073], [8.434, 4.381, 3.52], [0.008, 4.887, 6.598], [7.463, 9.945, 7.469], [9.956, 0.288, 6.9], [1.156, 6.324, 9.073], [9.34, 10.552, 2.253], [6.622, 7.417, 9.101], [0.859, 0.509, 4.946], [6.75, 9.153, 2.6], [6.969, 0.584, 2.548], [0.856, 9.924, 2.729], [9.087, 3.171, 6.372], [5.783, 4.923, 2.543], [9.854, 6.777, 4.814], [0.104, 0.26, 0.68], [3.01, 0.956, 7.142], [8.011, 5.12, 0.728], [6.85, 5.346, 6.993], [5.614, 3.87, 11.147], [5.926, 7.232, 0.633], [1.36, 4.352, 1.923]]}}, "structure_relaxed_by_dft": {"cubic_cell_side_angstrom": 11.365, "positions_angstrom": {"B": [[6.44, 0.577, 11.127], [6.241, 2.799, 4.233], [4.365, 1.382, 11.129], [6.655, 0.968, 8.634], [3.498, 4.723, 3.247], [0.032, 8.757, 9.401], [3.815, 9.8, 6.416]], "N": [[4.479, 5.539, 3.403], [6.736, 6.002, 1.544], [7.869, 4.161, 6.47], [6.779, 4.058, 3.685], [0.595, 1.067, 10.607]], "O": [[6.879, 9.329, 6.089], [9.92, 11.213, 0.881], [1.53, 10.891, 3.848], [7.297, 8.785, 8.571], [6.342, 2.196, 8.133], [6.688, 8.108, 3.811], [0.319, 10.087, 9.355], [3.962, 11.018, 6.878], [9.04, 1.542, 6.367], [2.033, 1.102, 5.873], [9.019, 10.409, 7.303], [8.542, 0.371, 3.044], [11.351, 3.934, 2.664], [5.078, 0.222, 11.189], [6.708, 6.62, 5.967], [6.18, 10.608, 2.985], [9.522, 3.407, 4.46], [1.463, 5.951, 1.928], [7.286, 6.101, 8.39], [5.177, 3.92, 1.35], [5.01, 7.286, 8.936], [10.873, 7.405, 1.193], [2.667, 6.192, 9.579], [6.615, 11.26, 7.795], [10.816, 0.831, 8.145], [8.77, 4.282, 1.926], [5.407, 4.541, 7.209], [0.189, 1.81, 4.25], [8.285, 9.341, 2.044], [10.631, 9.977, 3.068], [5.696, 2.551, 5.448], [3.087, 1.496, 0.184], [4.905, 4.886, 10.112], [7.082, 0.778, 0.954], [4.41, 6.939, 0.127], [0.154, 5.953, 10.31], [0.747, 1.496, 1.589], [8.922, 8.033, 5.231], [10.436, 6.144, 6.18], [3.907, 2.273, 7.312], [10.357, 8.274, 10.186], [8.824, 5.843, 4.007], [0.975, 5.344, 7.788], [1.012, 10.374, 1.165], [5.826, 8.616, 1.414], [10.483, 3.597, 7.053], [6.26, 1.759, 3.347], [2.546, 3.87, 2.966], [11.043, 11.162, 5.777], [2.096, 0.618, 8.444], [9.101, 6.0, 11.288], [7.071, 0.775, 9.941], [5.054, 2.451, 10.628], [7.235, 4.081, 11.087], [0.831, 7.883, 8.698], [3.651, 8.669, 5.998], [1.472, 8.442, 2.744], [0.64, 4.302, 5.197], [6.897, 7.399, 10.692], [11.095, 6.966, 3.81], [1.568, 3.67, 0.466]], "Si": [[7.271, 7.966, 5.301], [4.2, 6.334, 9.987], [1.591, 2.043, 0.279], [0.638, 0.293, 9.101], [0.525, 7.178, 2.426], [11.203, 3.345, 4.148], [5.395, 2.927, 7.013], [10.425, 6.897, 11.08], [8.422, 4.383, 3.522], [11.36, 4.887, 6.6], [7.468, 9.941, 7.46], [9.958, 0.29, 6.887], [1.156, 6.328, 9.073], [9.347, 10.544, 2.265], [6.642, 7.404, 9.093], [0.865, 0.52, 4.939], [6.747, 9.149, 2.601], [6.98, 0.584, 2.571], [0.874, 9.93, 2.724], [9.082, 3.165, 6.342], [5.778, 4.929, 2.541], [9.85, 6.786, 4.813], [0.096, 0.267, 0.679], [3.002, 0.958, 7.145], [8.012, 5.117, 0.729], [6.856, 5.337, 6.991], [5.61, 3.864, 11.139], [5.937, 7.233, 0.627], [1.354, 4.356, 1.917]]}}, "notes_on_the_results": {"known_limit": "Over the 6 cells of amorphous Si₈₁B₁₉ oxynitride with 7% N, 5 of the 40 B atoms have only two neighbours. The learned potential's fast quench often leaves such atoms, so boron's coordination here, and the properties that depend on it, needn't be a real glass's."}, "run_times": ["melt and quench on the learned potential PET-MAD-S 1.6 (with VASP's single points, to correct its pressure), 6 runs (97 to 102 atoms): 5,660 to 6,515 s each on 4 vCPUs (AMD EPYC).", "r²SCAN+rVV10 relaxation in VASP, 6 runs (97 to 102 atoms): 215 to 400 s each on 16 vCPUs (AMD EPYC, Intel Xeon).", "r²SCAN response to a field in VASP, 4 runs (97 to 102 atoms): 1,132 to 2,613 s each on 16 vCPUs (AMD EPYC, Intel Xeon).", "r²SCAN response to a field in VASP (again, by damped steps, as the Born charges had missed their sum rule), 2 runs (97 to 102 atoms): 902 to 3,112 s each on 16 vCPUs (AMD EPYC, Intel Xeon).", "r²SCAN+rVV10 force constants in VASP, 4 runs (97 to 102 atoms): 406 to 681 s each on 16 vCPUs (AMD EPYC, Intel Xeon).", "r²SCAN+rVV10 elastic constants in VASP, 6 runs (97 to 102 atoms): 675 to 1,366 s each on 16 vCPUs (AMD EPYC, Intel Xeon).", "HSE06 levels in VASP, 4 runs (97 to 102 atoms): 130 to 234 s each on 16 vCPUs (AMD EPYC, Intel Xeon).", "r²SCAN optical spectrum in VASP, 4 runs (97 to 102 atoms): 518 to 785 s each on 16 vCPUs (AMD EPYC, Intel Xeon)."]}